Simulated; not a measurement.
{"formula": "Ag2Nb(S2)(P2S6)", "space_group": "Pnma", "property": "relaxed structure and ground state", "method": {"name": "AM05", "program": "VASP 6.6.1", "in_general": "The crystal is relaxed with density functional theory in VASP, a plane-wave PAW code, using AM05, a GGA functional, with spin. DFT starts from a learned potential's guess (PET-MAD or PET-OMat) where that lies near the starting structure, and from the starting structure too where the guess goes far. A few collinear magnetic orders are tried wherever a moment survives, and the relaxation keeps the starting symmetry unless such an order lowers it. All this is at 0 K, for perfectly ordered crystals, without zero-point energy, spin–orbit coupling, a Hubbard U or long-range dispersion forces. VASP gives the energies, forces and stresses, and our own optimiser moves the atoms and the cell, with the stress corrected for the finite cutoff."}, "caution": "Some of these results are doubtful; see the notes after them.", "values": {"volume_Å3_per_atom": 21.17, "density_g_per_cm3": 3.78, "band_gap_eV": 1.54, "least_direct_gap_eV": 1.58, "magnetic_order": "none"}, "structure": {"cell": {"a": 12.293, "b": 26.273, "c": 6.817}, "sites": [["Ag", "8d", 0.0599, 0.0504, 0.032], ["Ag", "8d", 0.1593, 0.0382, 0.53], ["Nb", "8d", 0.139, 0.6952, 0.9648], ["P", "8d", 0.1114, 0.6055, 0.306], ["P", "8d", 0.1668, 0.6064, 0.6232], ["S", "4c", 0.0255, 0.25, 0.0557], ["S", "4c", 0.1962, 0.25, 0.4909], ["S", "4c", 0.2907, 0.25, 0.732], ["S", "4c", 0.4328, 0.25, 0.2007], ["S", "8d", 0.0129, 0.6647, 0.2431], ["S", "8d", 0.0287, 0.6218, 0.7779], ["S", "8d", 0.0288, 0.5369, 0.2894], ["S", "8d", 0.2512, 0.5396, 0.6697], ["S", "8d", 0.2359, 0.1663, 0.1803], ["S", "8d", 0.2461, 0.6193, 0.1415]], "relaxed_in": "AM05", "starting_structure": "a measured one from the Crystallography Open Database", "before_relaxation": {"space_group": "Pnma", "cell": {"a": 12.219, "b": 26.372, "c": 6.752}, "sites": [["Ag", "8d", 0.0848, 0.0546, 0.0133], ["Ag", "8d", 0.1493, 0.0437, 0.5078], ["Nb", "8d", 0.1325, 0.6956, 0.9667], ["P", "8d", 0.1068, 0.6064, 0.3074], ["P", "8d", 0.1576, 0.6071, 0.6257], ["S", "4c", 0.0351, 0.25, 0.0604], ["S", "4c", 0.2002, 0.25, 0.4996], ["S", "4c", 0.2977, 0.25, 0.7404], ["S", "4c", 0.4388, 0.25, 0.1957], ["S", "8d", 0.005, 0.6645, 0.251], ["S", "8d", 0.0188, 0.6228, 0.7765], ["S", "8d", 0.0309, 0.5375, 0.2804], ["S", "8d", 0.2346, 0.5393, 0.6737], ["S", "8d", 0.2417, 0.1659, 0.1764], ["S", "8d", 0.2434, 0.6213, 0.1479]]}}, "measured": ["The calculation began from the structure of COD 1509676 (Wu and Bensch, Journal of Solid State Chemistry, 2008, doi:10.1016/j.jssc.2008.11.017)."], "notes_on_the_results": {"notes": ["Relaxed Ag₂Nb(S₂)(P₂S₆): space group Pnma, 104 atoms in the primitive cell, 21.17 Å³ per atom, 3.78 g/cm³", "Neighbours: Ag1 has 4 S (3 at 2.47 to 2.53 and 1 at 2.91 Å) and 1 Ag at 3.06 Å [AgS₄, with angles of 79 to 136°]. Ag2 has 5 S (4 at 2.52 to 2.69 and 1 at 3.03 Å) [distorted AgS₅ square pyramid]. Nb has 8 S at 2.47 to 2.68 Å and 1 Nb at 2.88 Å. P1 and P2 have 3 S at 2.02 to 2.07 Å and 1 P at 2.27 Å. S1, S2, S3 and S4 have 1 S at 2.01 Å and 2 Nb at 2.47 to 2.49 Å. S5 and S9 have 1 P at 2.02 Å and 1 Nb at 2.58 to 2.59 Å (P–S–Nb 91 to 92°). S6 and S10 have 1 P at 2.03 to 2.04 Å, 1 Ag at 2.53 to 2.54 Å and 1 Nb at 2.68 Å. S7 has 1 P at 2.07 Å and 4 Ag at 2.47 to 3.03 Å. S8 has 1 P at 2.06 Å and 3 Ag (2 at 2.52 and 1 at 2.69 Å).", "DFT ends in this structure from a learned potential's guess. From the starting structure it ends in a similar one, which isn't clearly lower.", "Elemental S couldn't be calculated in AM05, so there is no formation energy.", "Magnetism: no moments survive from a start with parallel spins.", "Band gap (AM05): 1.54 eV, indirect, from Γ to a point near k = (0, 0, 0.17). At their nearest, the two edges' k-points lie 0.15 Å⁻¹ apart. The least direct gap is 1.58 eV, at a point near k = (0, 0, 0.17). Here k is in the reciprocal axes of the conventional cell."]}, "run_times": {"this_calculation": ["The learned potential PET-MAD, first guess at the structure, which DFT may not use (104 atoms): 31 s on 4 vCPUs (AMD EPYC).", "VASP, AM05 single point, 4 runs (104 atoms): from 34 min (4 k-points, spin-polarised, light settings) to 70 min (12 k-points) on 32 vCPUs, summing to 3.3 h.", "The learned potential PET-OMat, finite-difference Hessian to precondition DFT's relaxation, 3 runs (104 atoms): 31 to 43 s each on 4 vCPUs (AMD EPYC), summing to 1.8 min.", "VASP, AM05 relaxation, 3 runs (104 atoms, 4 k-points): from 95 min (3 steps) to 3.5 h (7 steps) on 32 vCPUs (AMD EPYC), summing to 6.8 h.", "VASP, AM05 single point with band energies (104 atoms, 6 k-points, bands at 58 k-points): 3.8 h on 32 vCPUs (AMD EPYC).", "Together these used 444 vCPU-hours."]}}